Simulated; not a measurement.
{"title": "Selective deposition: binding and first reactions of SiH₄ [silane] on bare Si(100), with buckled dimers (p(2×2))", "notation": "A star marks what is bound to the surface.", "series": [{"series": "Selective deposition: SiH₄ [silane] on each surface", "what_changes": "the surface"}, {"series": "Selective deposition: each precursor on bare Si(100), with buckled dimers (p(2×2))", "what_changes": "the precursor"}], "method": {"slab": "The slab was cut from the bulk crystal, with 7 atomic layers and an H-capped back. The lowest 2 layers and their H are held. For this record DFT relaxed all but the 32 held atoms of the slab's 72 (Si₅₆H₁₆), in a periodic cell of 10.87 by 10.87 Å at 90° (1.18 nm²) that is 27.5 Å high.", "dft": "Plane-wave PAW DFT, with a cutoff of 510 eV (around which the plane waves fade out), a 2×2 mesh of k-points shifted from Γ by 0.5 and 0.5 of a step, Gaussian smearing of 0.01 eV and a dipole correction. Each gas is one molecule in a box, at the same cutoff. Structures were converged on r²SCAN+rVV10's own forces, to 0.03 eV/Å unless a doubt says otherwise, by our optimiser, in which a learned potential only chooses the next point. Each energy is then a single point with a search for lower electronic states, magnetic ones included. The values in HSE06-D3(BJ), optB88-vdW and rev-vdW-DF2 are such single points on r²SCAN+rVV10's structures, and not those methods' own minima or saddles. ωB97M-V was run only where r²SCAN+rVV10 gives the slab a gap of over 1.2 eV in all the states concerned.", "search_for_poses": "Poses of the whole molecule were proposed by the learned potential PET-MAD-S 1.6.0 and another learned potential, from 208 starts and by brief heating. DFT relaxed 6 of the lowest. The bound state is the lowest that stayed whole, of those and of the reactions' own starts, and a lower one may exist.", "search_for_reactions": "The sorts of reaction were chosen by rule, from the molecule's groups and the face's sites. Each was searched with the potential PET-MAD (PET-MAD-S 1.6, learned from r²SCAN without spin), with D3(BJ) added, from many docked starts at a few sites of each kind and from the lowest poses, by climbing from half-made bonds and by driving them. A second search with a learned potential proposed further paths. DFT followed the likeliest paths of the likeliest sorts, going by their tops and by how firmly their products are held. A product is its own path's, and a lower one may lie at another site. A saddle has a negative curvature in DFT, and was followed down on both sides. No barrier was searched for between the gas, the bound state and a path's own start. A lower path, or another reaction altogether, may exist.", "warnings": "The optimiser's points go through the program's interface for dynamics, which can warn of a trajectory's energy whenever the search jumps to an unrelated structure. A real change of electronic state at a given structure shows against its single point, and is then listed as a doubt.", "states": "All of these are r²SCAN+rVV10's, unless a key names another method. An atom's number is its place in the cell, and a bonded neighbour is any atom within about 1.3 times the sum of the covalent radii, which at a saddle can be a mere contact. Energies count from the surface before the step, with any arriving gas far away. An imaginary wavenumber is from DFT's curvature along a direction that the optimiser's model gave, so its size is a lower limit. Bader's charges are left out where their basins were doubtful, and on a slab with covalent bonds between like atoms, where their signs can mislead. Löwdin's are on another scale, and are too positive by the electrons that their orbitals miss, as their mean shows. Atoms' moments are Hirshfeld's. A slab's gap and edges are those of the whole thin slab at its k-points, surface states and underside included, so they aren't the material's own. Those points omit Γ, so they can overstate even the slab's gap, and serve only to compare states. Where a molecule has no bound empty level, its LUMO is a state of its box. The dipole is the whole cell's, and is positive where its positive end is on top. Lists of vibrations hold the other atoms still, and so can give a smaller imaginary one. Positions are those of the molecule and the atoms that hold it, with the vacuum along +z."}, "known_errors": ["This method's transition states missed our check against measurements: r²SCAN+rVV10 put 18 of 19, mostly of small molecules on silicon and metals, lower against the gas than experiments do, and was off by 0.38 eV on average (76% of their mean size, or 3.7 decades in a rate at 250 °C), and rev-vdW-DF2 by 0.30 eV (59%). A second check judged r²SCAN+rVV10's mean errors by pass marks that we fixed beforehand. Its measurements are mostly of small molecules, and its desorptions mostly of weakly bound ones, near 200 K. The 55 free-energy barriers to desorption from metals were 22% off, mostly too high, which passes, but is no better than guessing one value for all (rev-vdW-DF2 was 30% off, mostly too low, and misses). Without Au and Ag r²SCAN+rVV10's error is 32%, which would miss. The 31 on bare oxides and graphite were 18% off, which passes (rev-vdW-DF2 was 29% off, and misses). The 20 prefactors of desorption were 1.5 decades off, mostly too high, which only just passes, but is no better than guessing one value for all. The 16 free-energy barriers to a first reaction on metals were 26% off, mostly too low, which misses (rev-vdW-DF2 was 26% off, mostly too low, and misses). The 14 free-energy barriers to a layer's decomposition on metals were 51% off, mostly too high, which misses, and is no better than guessing one value for all (rev-vdW-DF2 was 50% off, and misses). The worst was four times too high, in a perfect layer that left its fragments no free site, and 3 more layers gave no value. The 10 chances that a precursor reacts at a collision were 4.2 decades off, too high in 8, which misses, and is no better than guessing one value for all (rev-vdW-DF2 was 4.0 decades off, too high in 8, and misses). About half of those references are our estimates from the dose that saturates a face, whereas the calculation is for its best site. The 12 chances that H₂ or CH₄ reacts at a collision with a metal were 1.6 decades off, too high in 12, which passes (rev-vdW-DF2 was 1.0 decades off, too high in 10, and passes). The 43 full layers' densities were 27% off, which misses. On metals the outcome was right for 42 of 43 molecules that react on heating, and 18 of 27 that leave whole, which misses. Another 5 of its slowest cases hadn't ended. No rate was checked for a precursor of Mo, Ru or Hf, on a native oxide, or for any precursor on a layer.", "In r²SCAN+rVV10, 39 bound states moved by 0.02 eV on average (1% of the binding), and by 0.2 eV at most. The tops of 34 fastest reactions moved by 0.11 eV (11% of the barrier): four were lower by 0.1 to 0.5 eV, and three were higher, the worst by 0.8 and 1.2 eV. Once a slower reaction's top fell by 0.5 eV, which made it the fastest. Both searches share their potentials and their rules for sites, so they can miss the same path.", "Outside the rates, energies are electronic ones, extrapolated to no smearing, with no zero-point, thermal or entropy terms and no spin–orbit coupling. They hold for this slab and coverage, and the slab's size wasn't varied for this case.", "The face is one ideal slab, without steps, defects or impurities other than any that its description names, and it carries one such molecule in each cell.", "These are calculated steps on ideal slabs, and no forecast of whether or where a film grows, even where the methods agree. A rule that we built on such steps called 22 of 50 published cases of selective deposition rightly (44%), where always saying “no selectivity” gets 25."], "doubts": ["The p(2×2) buckling stands in for the real face's closely related c(4×2).", "Scissions were searched for within a row of dimers. One across the trough between two rows is given only if a pose fell that way, and its top might be lower, as one molecule's was by 0.25 eV."], "binding": {"value": {"quantity": "adsorption energy, which is negative where it binds. With its sign turned it's the barrier to desorption, if none lies in the way of adsorption", "eV": {"r²SCAN+rVV10": -0.43, "HSE06-D3(BJ)": -0.57, "optB88-vdW": -0.42, "rev-vdW-DF2": -0.39}, "agreement": "The slab's 4 methods with dispersion agree on the sign, and span 0.18 eV, or 42% of r²SCAN+rVV10's value."}, "relaxed_poses_above_the_lowest_in_r²SCAN+rVV10_eV": "0.00 (it reacted), 0.11 (it reacted), 1.54, 1.54, 1.57, 1.59. These are the relaxations' own energies, before any search for a lower magnetic state.", "held_by": "one of its H, which bridges to the face's Si", "shortest_distances_Å": {"its H to the face's Si": 1.81}, "its_most_stretched_bond": "Si–H, by 6%", "states": {"the surface alone": {"bonded_neighbours_Å": {"Si53": "Si45 2.33, Si44 2.33, Si50 2.34"}, "loewdin_charges_e": {"Si53": 0.24, "mean of all atoms": 0.04}, "gap_eV": {"r²SCAN+rVV10": 0.45, "HSE06-D3(BJ)": 0.81}, "band_edges_from_the_vacuum_eV": {"r²SCAN+rVV10": {"highest_filled": -5.35, "lowest_empty": -4.9}, "HSE06-D3(BJ)": {"highest_filled": -5.51, "lowest_empty": -4.7}}, "dipole_e_Å": -0.23}, "the free molecule": {"bonded_neighbours_Å": {"Si73": "H74 1.48, H76 1.48, H75 1.48, H77 1.48", "H77": "Si73 1.48"}, "loewdin_charges_e": {"Si73": 0.56, "H77": -0.08, "mean of all atoms": 0.05}, "homo_lumo_gap_eV": {"r²SCAN+rVV10": 8.81, "HSE06-D3(BJ)": 9.02}}, "the bound molecule": {"bonded_neighbours_Å": {"Si53": "H77 1.81, Si44 2.35, Si45 2.35, Si50 2.40", "Si73": "H76 1.47, H75 1.47, H74 1.48, H77 1.56", "H77": "Si73 1.56, Si53 1.81"}, "loewdin_charges_e": {"Si53": 0.24, "Si73": 0.66, "H77": -0.07, "mean of all atoms": 0.04}, "gap_eV": {"r²SCAN+rVV10": 0.59, "HSE06-D3(BJ)": 0.95}, "dipole_e_Å": 0.03}}, "vibrations": {"method": "r²SCAN+rVV10, harmonic, with imaginary wavenumbers written as negative", "moving_atoms": "H4Si2", "zero_point_energy_less_the_reactants_eV": 0.04, "wavenumbers_per_cm": [2289, 2271, 2237, 1761, 1051, 925, 889, 832, 784, 435, 385, 338, 320, 219, 132, 128, 68, 49]}, "positions_Å": "Si44 6.64 4.10 13.73; Si45 9.49 6.95 13.73; Si50 5.85 7.74 15.28; Si53 7.49 6.10 14.64; Si73 9.00 4.59 16.73; H74 8.97 4.61 18.21; H75 8.51 3.32 16.17; H76 10.27 5.08 16.17; H77 7.93 5.66 16.34"}, "notes_on_the_binding": ["HSE06-D3(BJ)'s values are less sure, since the program warned of the surface alone and the bound molecule (dispersion reference change)."], "reactions": [{"sort": "scission of its Si–H bond", "equation": "SiH₄ → SiH₃* + H*", "reacting_bonds": {"where_the_path's_search_began": "with the molecule's Si brought to a Si atom bonded to three Si, and its H to a Si atom bonded to three Si, across the bond between those", "bonds_to_form": ["Si73–Si52", "H77–Si49"], "bonds_to_break": ["Si73–H77"], "bonds_free_to_break_or_stay": ["Si52–Si49"]}, "outcome": "One saddle was found on the path.", "values": [{"quantity": "barrier, from the bound molecule to the highest saddle", "eV": {"r²SCAN+rVV10": 0.25, "HSE06-D3(BJ)": 0.32, "optB88-vdW": 0.36, "rev-vdW-DF2": 0.32}, "agreement": "The slab's 4 methods with dispersion span 0.11 eV, or 44% of r²SCAN+rVV10's value."}, {"quantity": "energy of the highest saddle, from the reactants apart", "eV": {"r²SCAN+rVV10": -0.19, "HSE06-D3(BJ)": -0.25, "optB88-vdW": -0.06, "rev-vdW-DF2": -0.06}, "agreement": "The slab's 4 methods with dispersion agree on the sign, and span 0.19 eV, or 100% of r²SCAN+rVV10's value."}, {"quantity": "reaction energy with all the products on the surface, from the reactants apart", "eV": {"r²SCAN+rVV10": -2.23, "HSE06-D3(BJ)": -2.28, "optB88-vdW": -2.07, "rev-vdW-DF2": -1.99}, "agreement": "The slab's 4 methods with dispersion agree on the sign, and span 0.29 eV, or 13% of r²SCAN+rVV10's value."}], "notes": ["In the potential, 1 of the 20 paths that were found reached the product with no saddle.", "HSE06-D3(BJ)'s values are less sure, since the program warned of the surface before the step, the path's start, the saddle and the path's end (dispersion reference change)."], "states": [{"state": "the path's start", "is": "a minimum", "energy_eV": -0.4, "lengths_Å": {"Si73–Si52": 3.63, "H77–Si49": 1.8, "Si73–H77": 1.55, "Si52–Si49": 2.4}, "bonded_neighbours_Å": {"Si49": "H77 1.80, Si41 2.35, Si48 2.35, Si52 2.40", "Si52": "Si44 2.39, Si43 2.39, Si49 2.40", "Si73": "H76 1.47, H74 1.47, H75 1.48, H77 1.55", "H77": "Si73 1.55, Si49 1.80"}, "loewdin_charges_e": {"Si49": 0.24, "Si52": -0.19, "Si73": 0.66, "H77": -0.08, "mean of all atoms": 0.04}, "gap_eV": {"r²SCAN+rVV10": 0.57, "HSE06-D3(BJ)": 0.93}, "dipole_e_Å": 0.15}, {"state": "the saddle", "is": "a saddle", "energy_eV": -0.19, "lengths_Å": {"Si73–Si52": 2.8, "H77–Si49": 1.61, "Si73–H77": 1.71, "Si52–Si49": 2.39}, "angles_deg": {"H77–Si73–Si52": 81, "Si49–Si52–Si73": 65, "Si73–H77–Si49": 117, "Si52–Si49–H77": 97}, "imaginary_wavenumber_per_cm": 168, "bonded_neighbours_Å": {"Si49": "H77 1.61, Si41 2.36, Si48 2.36, Si52 2.39, Si73 2.82", "Si52": "Si44 2.37, Si43 2.37, Si49 2.39, Si73 2.80", "Si73": "H76 1.48, H74 1.48, H75 1.50, H77 1.71, Si52 2.80, Si49 2.82", "H77": "Si49 1.61, Si73 1.71"}, "loewdin_charges_e": {"Si49": 0.22, "Si52": -0.17, "Si73": 0.63, "H77": -0.05, "mean of all atoms": 0.04}, "gap_eV": {"r²SCAN+rVV10": 0.61, "HSE06-D3(BJ)": 0.97}, "dipole_e_Å": -0.01}, {"state": "the path's end", "is": "a minimum", "energy_eV": -2.23, "lengths_Å": {"Si73–Si52": 2.35, "H77–Si49": 1.49, "Si73–H77": 3.97, "Si52–Si49": 2.41}, "bonded_neighbours_Å": {"Si49": "H77 1.49, Si41 2.36, Si48 2.36, Si52 2.41", "Si52": "Si73 2.35, Si44 2.36, Si43 2.36, Si49 2.41", "Si73": "H75 1.48, H76 1.49, H74 1.49, Si52 2.35", "H77": "Si49 1.49"}, "loewdin_charges_e": {"Si49": 0.16, "Si52": 0.02, "Si73": 0.42, "H77": -0.04, "mean of all atoms": 0.04}, "gap_eV": {"r²SCAN+rVV10": 0.61, "HSE06-D3(BJ)": 0.97}, "dipole_e_Å": -0.13}], "vibrations_at_its_top": {"method": "r²SCAN+rVV10, harmonic, with imaginary wavenumbers written as negative", "moving_atoms": "H4Si3", "zero_point_energy_less_the_reactants_eV": 0.01, "wavenumbers_per_cm": [2251, 2211, 2129, 1703, 1075, 1015, 889, 783, 579, 445, 424, 397, 369, 309, 265, 237, 177, 145, 133, 29, -165]}, "positions_Å": {"the saddle": "Si41 4.24 6.79 13.73; Si43 4.05 1.49 13.74; Si44 6.67 4.10 13.74; Si48 1.36 3.91 13.73; Si49 3.31 4.85 14.68; Si52 4.97 3.18 15.12; Si73 3.83 4.34 17.40; H74 5.22 4.76 17.70; H75 2.97 5.22 18.25; H76 3.40 2.96 17.72; H77 2.96 5.20 16.21", "the path's end": "Si41 4.20 6.74 13.76; Si43 4.03 1.47 13.71; Si44 6.68 4.13 13.71; Si48 1.41 3.96 13.76; Si49 3.19 4.97 14.94; Si52 4.89 3.26 14.98; Si73 5.59 2.57 17.11; H74 7.03 2.88 17.29; H75 4.81 3.26 18.17; H76 5.39 1.10 17.26; H77 2.83 5.32 16.34"}}, {"sort": "a reaction in which its Si–H bond parts", "equation": "SiH₄ → SiH₃* + H*", "reacting_bonds": {"where_the_path's_search_began": "as in a pose that reacted while it was relaxed", "bonds_to_form": ["H77–Si49", "Si73–Si50"], "bonds_to_break": ["Si73–H77"]}, "outcome": "One saddle was found on the path. The product leaves two lone dangling bonds, and was relaxed again with an unpaired electron on each, which is lower and gives the reaction energy.", "values": [{"quantity": "barrier, from the bound molecule to the highest saddle", "eV": {"r²SCAN+rVV10": 0.54, "HSE06-D3(BJ)": 0.52, "optB88-vdW": 0.6, "rev-vdW-DF2": 0.55}, "agreement": "The slab's 4 methods with dispersion span 0.08 eV, or 15% of r²SCAN+rVV10's value."}, {"quantity": "energy of the highest saddle, from the reactants apart", "eV": {"r²SCAN+rVV10": 0.1, "HSE06-D3(BJ)": -0.05, "optB88-vdW": 0.18, "rev-vdW-DF2": 0.17}, "agreement": "The slab's 4 methods with dispersion disagree on the sign, and span 0.23 eV, or 230% of r²SCAN+rVV10's value."}, {"quantity": "reaction energy with all the products on the surface, from the reactants apart", "eV": {"r²SCAN+rVV10": -2.14, "HSE06-D3(BJ)": -2.14, "optB88-vdW": -1.83, "rev-vdW-DF2": -1.73}, "agreement": "The slab's 4 methods with dispersion agree on the sign, and span 0.41 eV, or 19% of r²SCAN+rVV10's value."}], "notes": ["HSE06-D3(BJ)'s values are less sure, since the program warned of the surface before the step, the path's start, the saddle, the path's end and the settled product (dispersion reference change)."], "states": [{"state": "the saddle", "is": "a saddle", "energy_eV": 0.1, "lengths_Å": {"H77–Si49": 1.66, "Si73–Si50": 2.87, "Si73–H77": 1.71}, "angles_deg": {"Si73–H77–Si49": 108, "H77–Si73–Si50": 124}, "imaginary_wavenumber_per_cm": 217, "bonded_neighbours_Å": {"Si49": "H77 1.66, Si48 2.36, Si41 2.40, Si52 2.41, Si73 2.72", "Si50": "Si53 2.37, Si42 2.38, Si41 2.42, Si73 2.87", "Si73": "H76 1.48, H75 1.48, H74 1.49, H77 1.71, Si49 2.72, Si50 2.87", "H77": "Si49 1.66, Si73 1.71"}, "loewdin_charges_e": {"Si49": 0.23, "Si50": -0.16, "Si73": 0.64, "H77": -0.06, "mean of all atoms": 0.04}, "gap_eV": {"r²SCAN+rVV10": 0.53, "HSE06-D3(BJ)": 0.89}, "dipole_e_Å": -0.01}, {"state": "the settled product", "bonded_neighbours_Å": {"Si49": "H77 1.49, Si41 2.35, Si48 2.36, Si52 2.40", "Si50": "Si73 2.34, Si42 2.36, Si41 2.36, Si53 2.39", "Si73": "H75 1.48, H74 1.49, H76 1.49, Si50 2.34", "H77": "Si49 1.49"}, "loewdin_charges_e": {"Si49": 0.16, "Si50": 0.03, "Si73": 0.42, "H77": -0.04, "mean of all atoms": 0.04}, "moments_muB": {"cell": 0.0, "Si52": -0.56, "Si53": 0.55}, "gap_eV": {"r²SCAN+rVV10": 0.6, "HSE06-D3(BJ)": 0.94}, "dipole_e_Å": -0.1}]}], "rates": {"about": "Rates are by transition-state theory, from each named method's energies on r²SCAN+rVV10's structures, with a value for each temperature. The spread is the range of the methods' logarithms. rev-vdW-DF2 and optB88-vdW are close kin, so their agreement shows little. Gases are ideal, with their translation, rigid rotation, symmetry number and spin. Calculated vibrations are r²SCAN+rVV10's harmonic ones, of the whole molecule and of the surface's light atoms that it engages. A small imaginary one counts as real, and any under 50 cm⁻¹ is raised to that. Estimated vibrations come from a rule of ours, which turns a gas's rigid motions into soft vibrations and is fitted to calculated ones, so their prefactors are only typical ones. On 919 calculated states, most of them outside that fit, it misses the free energy's thermal part by 12% on average (about 13-fold in a rate at 280 °C), and by far more with bulky ligands, so it's shifted to match a like calculated state where there is one. Every site is taken to cover 0.2 nm², to match the calculated one, to ignore its neighbours and to trap each molecule that strikes it while it's empty. Desorption follows from that by detailed balance. “At once” marks a constant over kT/h, about 10¹³ s⁻¹, where this theory fails and no spread is given. A reaction's rate is how fast an unreacted site is converted for good, if that were its only reaction. A product can fall back until its by-product leaves, or until a further step uses it up, which is assumed to take a second. Only the time that a site spends unreacted is counted, so a rate can exceed that step's. The rate includes the wait for a molecule, so it can't exceed the collisions, and methods that all reach that limit may still differ on the barrier. Tunnelling, other conformers and a weakly bound molecule's free gliding are left out, so the spread isn't the whole error. These are single steps on an ideal face, and not rates of growth.", "celsius": [150, 250, 350, 450], "gas_pressure_Pa": 10, "log10_collisions_with_a_site_per_second": [4.7, 4.6, 4.6, 4.5], "the_whole_molecule": {"vibrations": "calculated", "entropy_of_adsorption_J_per_mol_K_at_250_C_and_1_bar": -123, "desorption": {"log10_prefactor_per_second_at_250_C": 14.8, "arrhenius_activation_energy_eV_at_250_C": {"r²SCAN+rVV10": 0.34, "rev-vdW-DF2": 0.29, "optB88-vdW": 0.33, "HSE06-D3(BJ)": 0.47}, "log10_rate_constant_per_second": {"r²SCAN+rVV10": [10.7, 11.5, 12.0, 12.4], "rev-vdW-DF2": [11.3, 12.0, 12.4, 12.7], "optB88-vdW": [10.8, 11.6, 12.1, 12.4], "HSE06-D3(BJ)": [9.1, 10.2, 10.9, 11.4], "spread": [2.2, 1.8, 1.5, 1.3]}}, "log10_share_of_sites_taken_if_it_did_not_react": {"r²SCAN+rVV10": [-6.0, -6.9, -7.4, -7.8], "rev-vdW-DF2": [-6.6, -7.4, -7.8, -8.2], "optB88-vdW": [-6.2, -7.0, -7.5, -7.9], "HSE06-D3(BJ)": [-4.5, -5.6, -6.4, -6.9], "spread": [2.1, 1.8, 1.4, 1.3]}}, "reactions": [{"equation": "SiH₄ → SiH₃* + H*", "vibrations": "calculated", "over_its_transition_state_from_the_bound_molecule": {"log10_prefactor_per_second_at_250_C": 12.2, "arrhenius_activation_energy_eV_at_250_C": {"r²SCAN+rVV10": 0.23, "rev-vdW-DF2": 0.3, "optB88-vdW": 0.34, "HSE06-D3(BJ)": 0.3}, "log10_rate_constant_per_second": {"r²SCAN+rVV10": [9.4, 10.0, 10.3, 10.6], "rev-vdW-DF2": [8.5, 9.2, 9.7, 10.0], "optB88-vdW": [8.1, 8.9, 9.4, 9.8], "HSE06-D3(BJ)": [8.6, 9.2, 9.7, 10.1], "spread": [1.3, 1.1, 0.9, 0.8]}}, "log10_reverse_rate_constant_per_second": {"r²SCAN+rVV10": [-11.5, -6.9, -3.8, -1.6], "rev-vdW-DF2": [-10.2, -5.9, -2.9, -0.8], "optB88-vdW": [-11.1, -6.6, -3.5, -1.3], "HSE06-D3(BJ)": [-11.4, -6.9, -3.8, -1.5], "spread": [1.3, 1.0, 0.9, 0.8]}, "log10_chance_that_a_colliding_molecule_reacts_before_it_leaves": {"r²SCAN+rVV10": [-1.3, -1.6, -1.7, -1.8], "rev-vdW-DF2": [-2.7, -2.7, -2.7, -2.7], "optB88-vdW": [-2.7, -2.7, -2.7, -2.7], "HSE06-D3(BJ)": [-0.7, -1.0, -1.3, -1.4], "spread": [2.0, 1.7, 1.4, 1.3]}, "log10_rate_per_site_per_second_if_it_were_the_only_reaction": {"r²SCAN+rVV10": [3.4, 3.1, 2.9, 2.7], "rev-vdW-DF2": [1.9, 1.9, 1.9, 1.8], "optB88-vdW": [1.9, 1.9, 1.9, 1.9], "HSE06-D3(BJ)": [4.0, 3.6, 3.3, 3.1], "spread": [2.1, 1.7, 1.4, 1.3]}}, {"equation": "SiH₄ → SiH₃* + H*", "vibrations": "calculated and estimated", "over_its_transition_state_from_the_bound_molecule": {"log10_prefactor_per_second_at_250_C": 11.4, "log10_rate_constant_per_second": {"r²SCAN+rVV10": [5.3, 6.5, 7.3, 7.8], "rev-vdW-DF2": [5.1, 6.3, 7.1, 7.7], "optB88-vdW": [4.5, 5.8, 6.7, 7.4], "HSE06-D3(BJ)": [5.5, 6.7, 7.4, 8.0], "spread": [1.0, 0.9, 0.7, 0.6]}}, "log10_rate_per_site_per_second_if_it_were_the_only_reaction": {"r²SCAN+rVV10": [-0.8, -0.4, -0.2, 0.0], "rev-vdW-DF2": [-1.5, -1.1, -0.7, -0.5], "optB88-vdW": [-1.7, -1.2, -0.8, -0.5], "HSE06-D3(BJ)": [1.1, 1.0, 1.1, 1.1], "spread": [2.8, 2.2, 1.9, 1.6]}}]}, "run_times": ["placing of the adsorbate's starts, by geometry alone: 2 s on 4 vCPUs (Intel Xeon).", "relaxations with a learned potential, and not DFT, 2 runs (77 atoms): 2 to 23 s each on one shared H100.", "anneals by molecular dynamics, and relaxations with a learned potential, and not DFT, 3 runs (77 atoms): 35 to 66 s each on one shared H100.", "search for poses with the learned potential PET-MAD-S 1.6.0 and D3 (77 atoms): 877 s on 16 vCPUs (AMD EPYC).", "r²SCAN+rVV10 relaxation, with the learned potential PET-MAD choosing the steps, 13 runs (72 to 77 atoms): 35 to 191 s each on 16 vCPUs (AMD EPYC, Intel Xeon).", "r²SCAN+rVV10 single point, with a search for lower electronic states, 14 runs (72 to 77 atoms): 61 to 369 s each on 16 vCPUs (AMD EPYC, Intel Xeon).", "r²SCAN+rVV10 relaxation of a molecule in the DFT code, with the learned potential PET-MAD choosing the steps (5 atoms): 15 s on 8 vCPUs (AMD EPYC).", "r²SCAN+rVV10 single point of a molecule in the DFT code, with a search for lower electronic states (5 atoms): 26 s on 8 vCPUs (AMD EPYC).", "search for the step's paths with the learned potential PET-MAD and D3(BJ) (77 atoms): 1,636 s on 16 vCPUs (Intel Xeon).", "first guesses at the step's saddles with the learned potential PET-MAD and D3(BJ) (77 atoms): 148 s on 16 vCPUs (Intel Xeon).", "searches for saddles and their ends with a learned potential, and not DFT, 3 runs (77 atoms): 4 to 83 s each on one shared H100.", "turning groups about their bonds, with no energies: 2 s on 4 vCPUs (AMD EPYC).", "checks of the proposed structures with the learned potential PET-MAD and D3(BJ) (77 atoms): 163 s on 8 vCPUs (AMD EPYC).", "r²SCAN+rVV10 search for saddles and their ends in the DFT code, with the learned potential PET-MAD choosing the steps, 2 runs (77 atoms): 841 to 1,264 s each on 32 vCPUs (Intel Xeon).", "rev-vdW-DF2 single point of a molecule in the DFT code, with a search for lower electronic states (5 atoms): 15 s on 8 vCPUs (AMD EPYC).", "optB88-vdW single point of a molecule in the DFT code, with a search for lower electronic states (5 atoms): 15 s on 8 vCPUs (AMD EPYC).", "HSE06-D3(BJ) single point of a molecule in the DFT code, with a search for lower electronic states (5 atoms): 13 s on 8 vCPUs (AMD EPYC).", "rev-vdW-DF2 single point, with a search for lower electronic states, 3 runs (72 to 77 atoms): 58 to 127 s each on 16 vCPUs (AMD EPYC, Intel Xeon).", "optB88-vdW single point, with a search for lower electronic states, 3 runs (72 to 77 atoms): 57 to 128 s each on 16 vCPUs (AMD EPYC, Intel Xeon).", "HSE06-D3(BJ) single point, with a search for lower electronic states, 3 runs (72 to 77 atoms): 183 to 378 s each on 16 vCPUs (AMD EPYC, Intel Xeon).", "rev-vdW-DF2 single points on 3 structures in the DFT code, with a search for lower electronic states, 2 runs (77 atoms): 185 to 211 s each on 16 vCPUs (AMD EPYC).", "optB88-vdW single points on 3 structures in the DFT code, with a search for lower electronic states, 2 runs (77 atoms): 185 to 258 s each on 16 vCPUs (AMD EPYC).", "HSE06-D3(BJ) single points on 3 structures in the DFT code, with a search for lower electronic states, 2 runs (77 atoms): 592 to 946 s each on 16 vCPUs (AMD EPYC, Intel Xeon).", "r²SCAN+rVV10 force constants by finite differences in the DFT code, 7 runs (72 to 77 atoms): 54 to 1,004 s each on 16 vCPUs (AMD EPYC, Intel Xeon).", "r²SCAN+rVV10 force constants by finite differences in the DFT code (5 atoms): 64 s on 8 vCPUs (AMD EPYC)."]}